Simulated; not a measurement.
{"formula": "Pb3V2O8", "space_group": "C2", "property": "refractive index and optical absorption", "method": {"name": "r²SCAN by independent particles, moved to HSE06's gap, without excitons, local fields, phonons or spin–orbit coupling", "program": "dft", "known_error": "In our tests on 54 crystals with direct gaps over 1.2 eV, it missed the refractive index measured below the gap by 3% on average, while Abbe numbers were about a quarter too high, and absorption near the edge was often only half the measured."}, "notes": ["If p, d or f levels of Pb form a band edge, spin–orbit coupling mixes them, which can brighten a weak or forbidden transition, though not one that parity forbids, and can shrink the spread between polarisations.", "The onsets share the error of HSE06's gap. In our tests on 35 oxides of early transition metals to which it gave over 4 eV, HSE06's gap was always wider than the measured one, mostly an edge of absorption, by 1.0 eV on average.", "Coordinates of k are in the reciprocal axes of the conventional cell.", "The remaining notes are on the crystal's structure and ground state.", "In our tests on thirteen oxides of pentavalent V, the gap in r²SCAN was from 13% narrower than the measured one to 30% wider, and more often wider.", "With spin–orbit coupling a gap in r²SCAN is usually too narrow, so it needn't be nearer the real one than the gap without."], "caution": "Some of these results are doubtful; see the notes after them.", "values": {"refractive_index_at_long_wavelengths": 2.24, "electronic_permittivity": 5.03, "refractive_index_at_589_nm": 2.33, "refractive_index_at_589_nm_by_polarisation": {"along b": 2.27, "at 4° from c": 2.28, "nearly perpendicular to the bc plane": 2.42}, "birefringence_at_long_wavelengths": 0.125, "birefringence_at_589_nm": 0.146, "abbe_number": 21, "onset_of_direct_absorption_at_1_per_μm_eV": 4.11, "onset_above_band_gap_eV": 0.03, "onset_of_direct_absorption_at_10_per_μm_eV": 4.37, "direct_absorption_at_589_nm_per_μm": 0, "efficiency_of_an_ideal_solar_cell_0.5_μm_thick_by_direct_absorption_percent": 0.0}, "structure": {"cell": {"a": 9.405, "b": 6.298, "c": 7.483, "beta": 116.19}, "sites": [["Pb", "2a", 0, 0, 0], ["Pb", "4c", 0.2244, 0.946, 0.6187], ["V", "4c", 0.0937, 0.5054, 0.7982], ["O", "4c", 0.026, 0.2868, 0.2933], ["O", "4c", 0.0381, 0.7097, 0.2335], ["O", "4c", 0.2045, 0.5603, 0.6733], ["O", "4c", 0.2249, 0.4579, 0.0392]], "relaxed_in": "r²SCAN", "starting_structure": "a calculated one from the Materials Project"}, "ground_state": {"method": "r²SCAN", "program": "dft", "energy_above_hull_meV_per_atom": 0, "magnetic_order": "none"}, "notes_on_the_results": {"notes": ["Every transition is moved up by 0.90 eV, which makes the least direct gap 4.08 eV, as in HSE06. That is also its band gap.", "The transition across r²SCAN's least direct gap, at the zone-boundary point k = (0, 0, 0.5), is weak: its Kane energy 2|p|²/m is 0.74 eV, as a mean over polarisations. The first transition at that point whose mean Kane energy is 1 eV or more lies 3.03 eV higher.", "Some polarisation reaches 1 per μm at 4.08 eV, and at 4.40 eV all of them do, a spread of 0.32 eV. The first polarisation lies at 13° from a and the last along c, 74° apart.", "Up to 11 eV, the mean ε₂, smoothed, has a peak of 9.6 at 7.5 eV.", "Spin–orbit coupling, which is left out, narrows the least direct gap by 0.14 eV, and may move the onsets by as much."]}, "run_times": {"this_property": ["HSE06 single point with band energies (13 atoms, 30 k-points, bands at 5 k-points): 30 s on 16 vCPUs (AMD EPYC).", "r²SCAN single point with independent-particle optics, 2 runs (13 atoms, 84 k-points): 28 s (1 k-point for the optics, 32 empty bands) and 3.7 min (52 empty bands) on 4 vCPUs (AMD EPYC).", "Together these used 25 vCPU-minutes."]}}